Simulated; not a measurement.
{"formula": "NaNd3GeS7", "space_group": "P6_3", "property": "dielectric response", "method": {"name": "r²SCAN perturbation theory, at 0 K", "program": "our DFT code", "known_error": "In our tests against measurements, in r²SCAN, electronic permittivities of main-group and closed-shell compounds were typically 4% too high (65 crystals), and static ones under 20 were 4% off (85, mostly measured at room temperature), but no tested crystal had 4f in the core without being an oxide."}, "notes": ["The indices and the reflectance, at normal incidence, hold well below the gap and above the vibrations, and the polarisability is by Clausius and Mossotti's relation. A single permittivity is a mean over directions, and the single index and the reflectance follow from the mean electronic permittivity. The principal indices are listed lowest first, and the birefringence is their spread.", "Tensors have x along a and y in the plane of a and b, and a Born tensor is that of the atom at its site's listed position, with a row for each direction of the field. An element's sites are numbered in the structure's order.", "The listed frequencies are harmonic, at Γ and transverse, with each degenerate set given once. Stability away from Γ wasn't calculated.", "The static permittivity is for a cell that keeps its shape, so it leaves out any part from a piezoelectric strain.", "The remaining notes are on the crystal's structure and ground state.", "Nd is calculated as trivalent, with its 4f electrons held in the core, so their moment and levels are left out. Its PAW file is pslibrary's, regenerated with an added f projector that was set by agreement with VASP.", "The gap in r²SCAN is usually too narrow, but the 4f levels that are left out, above all Pr's and Tb's, can really lie inside a wide gap, and make the real one narrower still."], "values": {"static_permittivity": 15.4, "electronic_permittivity": 6.48, "ionic_permittivity": 8.94, "refractive_index": 2.54, "principal_refractive_indices": [2.534, 2.534, 2.566], "birefringence": 0.031, "reflectance_below_the_gap": 0.19, "electronic_polarisability_Å3_per_formula_unit": 41.3, "static_permittivity_tensor": [[13.9, 0, 0], [0, 13.9, 0], [0, 0, 18.4]], "electronic_permittivity_tensor": [[6.42, 0, 0], [0, 6.42, 0], [0, 0, 6.58]], "born_charges_e": [{"site": "Na", "mean": 0.94, "tensor": [[0.95, -0.02, 0], [0.02, 0.95, 0], [0, 0, 0.9]]}, {"site": "Nd", "mean": 4.07, "tensor": [[3.82, 0.01, -0.31], [0.11, 4.46, -0.53], [-0.17, -0.07, 3.95]]}, {"site": "Ge", "mean": 2.9, "tensor": [[2.67, 0.2, 0], [-0.2, 2.67, 0], [0, 0, 3.36]]}, {"site": "S1", "mean": -2.03, "tensor": [[-1.8, -0.1, 0], [0.1, -1.8, 0], [0, 0, -2.49]]}, {"site": "S2", "mean": -2.6, "tensor": [[-3.21, -0.2, -0.08], [-0.34, -1.76, 0.11], [-0.03, 0.13, -2.85]]}, {"site": "S3", "mean": -2.07, "tensor": [[-2.46, 0.04, -0.15], [0.14, -2.06, 0.18], [-0.25, 0.16, -1.7]]}], "infrared_active_frequencies_cm-1": [53, 80, 103, 115, 118, 132, 152, 160, 178, 191, 197, 211, 213, 221, 234, 237, 265, 269, 302, 363, 372, 424], "permittivity_that_each_adds": [0.56, 0.08, 0.13, 0.91, 0.65, 1.26, 0.14, 1.13, 0.5, 0.14, 0.02, 0.29, 0.02, 0.47, 1.97, 0.0, 0.2, 0.15, 0.01, 0.0, 0.21, 0.09], "other_optical_frequencies_cm-1": [81, 84, 86, 88, 102, 125, 126, 150, 177, 185, 195, 195, 203, 216, 237, 247, 248, 256, 275, 285, 295, 362, 385, 425], "highest_polar_longitudinal_frequency_cm-1": 436}, "structure": {"cell": {"a": 10.282, "c": 5.846}, "sites": [["Na", "2a", 0, 0, 0], ["Nd", "6c", 0.127, 0.3603, 0.2702], ["Ge", "2b", "1/3", "2/3", 0.8542], ["S", "2b", "1/3", "2/3", 0.4806], ["S", "6c", 0.0915, 0.2576, 0.7482], ["S", "6c", 0.1075, 0.5874, 0.0082]], "relaxed_in": "r²SCAN", "starting_structure": "a calculated one from the Materials Project"}, "ground_state": {"method": "r²SCAN", "program": "our DFT code", "energy_above_hull_meV_per_atom": 3, "magnetic_order_without_4f_moments": "none"}, "notes_on_the_results": {"notes": ["Of the 8.94 that the ions add to the mean permittivity, 1.97 comes from the vibration at 234 cm⁻¹ (kinetic energy 83% S), 1.26 from that at 132 cm⁻¹ (50% Nd, 26% S and 21% Ge) and 1.13 from that at 160 cm⁻¹ (69% S, 16% Nd and 15% Na). The lowest vibration that adds 0.1 or more is at 53 cm⁻¹ (83% Nd and 16% S), and adds 0.56. The polar vibrations' mean frequency, weighted by what each adds and taken over inverse squares, is 128 cm⁻¹.", "The lowest optical vibration's kinetic energy is 83% Nd and 16% S, and the highest one's 71% S and 29% Ge."]}, "run_times": {"this_property": ["Our DFT code, r²SCAN DFPT Γ-point phonons, permittivity and Born charges with their ground state (24 atoms, 45 k-points, 96-point k-mesh for the field's response in a reduced basis): 28 min on 16 vCPUs (Intel Xeon)."]}}